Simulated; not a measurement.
{"formula": "La3NiAl3Ge2", "space_group": "P-62m", "property": "orbital make-up of the electronic states", "method": {"name": "r²SCAN, with Löwdin's projections of the states", "program": "our DFT code", "known_error": "In our tests on 61 crystals, our DFT code and VASP agreed within 0.05 eV on a centre and 1 point on a share nine times in ten, but another choice of orbitals often changes a share by 10 to 60% of itself, and typically moves a centre by 0.1 eV, or by 0.3 for an early metal's d and 0.7 for a metal's p."}, "notes": ["Our DFT code projects the states on free atoms' orbitals, made orthogonal by Löwdin's method, and our own script averages over energy, so counts and shares are approximate.", "A shell's centre is the mean energy of the middle 80% of its filled states, over all its element's atoms, and its marks are the means around their 10% and 90% points. Its count includes its share of the bonds, so a formally empty shell has one too.", "Energies are from the Fermi level, and states are counted down to −12 eV, or −17 for La 5d, Al 3p, Ge 4s and Ge 4p. A shell may have gaps between its marks, so its centre is a mean and needn't be a level. Weight in a distant band can pull a mark far out, and the centre too.", "Densities of states are of both spins, and are converged to about 5%, except beside narrow peaks and in dips. Those at the Fermi level are averaged over about 0.1 eV, so beside a steep edge they take in its tail.", "The rest of the states lies in shells that aren't named, such as most elements' outer s, or in no orbital, as between the atoms. Most metals' empty p shells aren't projected on, so their neighbours' counts and shares take in part of that weight.", "The d shell of La is wide enough to take in part of the neighbours' states, so its weight in the filled states and at the Fermi level can be too high.", "The f shell of La is empty in the free atom, so its count is mixed in from other states, and its weight in the filled states and at the Fermi level depends much on the projection."], "caution": "The crystal's structure or ground state is in some doubt; see the notes after the results.", "structure": {"cell": {"a": 7.288, "c": 4.363}, "sites": [["La", "3f", 0.4013, 0, 0], ["Ni", "1a", 0, 0, 0], ["Al", "3g", 0.7824, 0, 0.5], ["Ge", "2d", "1/3", "2/3", 0.5]], "relaxed_in": "r²SCAN", "starting_structure": "a calculated one from the Alexandria database"}, "values": {"filled_shells": {"La 5d": {"electrons_per_atom": 2.3, "centre_eV": -2.34, "lower_mark_eV": -6.8, "upper_mark_eV": -0.4}, "La 4f": {"electrons_per_atom": 0.2, "centre_eV": -1.68, "lower_mark_eV": -4.4, "upper_mark_eV": -0.3}, "Ni 3d": {"electrons_per_atom": 8.8, "centre_eV": -2.08, "lower_mark_eV": -2.8, "upper_mark_eV": -1.2}, "Al 3p": {"electrons_per_atom": 2.1, "centre_eV": -2.88, "lower_mark_eV": -7.4, "upper_mark_eV": -0.7}, "Ge 4s": {"electrons_per_atom": 1.3, "centre_eV": -8.33, "lower_mark_eV": -9.0, "upper_mark_eV": -5.3}, "Ge 4p": {"electrons_per_atom": 2.8, "centre_eV": -2.23, "lower_mark_eV": -5.0, "upper_mark_eV": -0.9}}, "states_at_the_fermi_level_per_eV_per_atom": 0.45, "mean_states_per_eV_per_atom_in_ranges_from_the_fermi_level": {"−1.5 to 0 eV": 0.58, "−0.3 to 0 eV": 0.53, "0 to 0.3 eV": 0.48, "0 to 1.5 eV": 0.55}, "shares_at_the_fermi_level_percent": {"La 5d": 44, "Al 3p": 19, "Ni 3d": 15, "Ge 4p": 10, "La 4f": 5, "Ge 4s": 1, "the rest": 7}, "states_at_the_fermi_level_per_eV_per_atom_of_its_element": {"La 5d": 0.59, "La 4f": 0.061, "Ni 3d": 0.6, "Al 3p": 0.25, "Ge 4s": 0.019, "Ge 4p": 0.19}}, "ground_state": {"method": "r²SCAN", "program": "our DFT code", "energy_above_hull_meV_per_atom": 87, "magnetic_order": "antiferromagnetic"}, "notes_on_the_results": {"notes": ["Within 1.5 eV of the Fermi level the density of states, per eV and atom and averaged over about 0.1 eV, is highest (1.15) at +1.20 eV. Within 1.5 eV of the Fermi level it is lowest (0.27) at −0.50 eV.", "The remaining notes are on the crystal's structure and ground state.", "DFT often gives a metal weak moments that the real one lacks, so this one's may not be real."]}, "run_times": {"this_property": ["Our DFT code, r²SCAN single point with density of states (18 atoms, 120 k-points, 810-point k-mesh for the density of states, spin-polarised): 2.5 min on 16 vCPUs (AMD EPYC)."]}}